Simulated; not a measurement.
{"formula": "Be2GeSiP4", "space_group": "I-4", "property": "Seebeck coefficient against doping and temperature", "of": {"carriers": "electrons"}, "method": {"name": "Boltzmann equation at a constant relaxation time, on r²SCAN's bands with spin–orbit coupling", "program": "The DFT code and BoltzTraP2 26.3.1"}, "notes": ["BoltzTraP2 interpolated the bands from 390 k-points that symmetry leaves distinct, and misses further points near the edges by about 1 meV.", "Each mass is that of one parabolic band with as many electrons and the same conductivity or Seebeck coefficient.", "The values without an axis are for grains of all orientations side by side.", "While one sign of carrier conducts, the coefficient depends on how the relaxation time changes with energy, and not on its length. The second set of values has scattering in proportion to the density of states, which in doped crystals missed measurements by more, nearly always falling short, and sometimes had the wrong sign.", "Doping only moves the Fermi level in the static crystal's bands, which is crude at 10²¹ per cm³. Phonon drag and polarons are left out, and whether the crystal can be so doped or so heated isn't calculated."], "caution": "Some of these results are doubtful; see the notes after them.", "values": {"net_doping_per_cm3": [1e+18, 1e+19, 1e+20, 1e+21], "seebeck_coefficient_microvolt_per_K": {"300 K": [-357, -173, -55, null], "600 K": [-457, -265, -114, null], "900 K": [-523, -339, -177, -105]}, "seebeck_coefficient_with_scattering_by_density_of_states_microvolt_per_K": {"300 K": [-300, -122, -18, null], "600 K": [-390, -198, -47, null], "900 K": [-444, -252, -82, -33]}, "seebeck_coefficient_by_axis_microvolt_per_K": {"a": {"300 K": [-358, -174, -55, null], "600 K": [-458, -266, -115, null], "900 K": [-525, -341, -179, -106]}, "c": {"300 K": [-356, -172, -55, null], "600 K": [-455, -263, -111, null], "900 K": [-516, -334, -170, -102]}}, "conductivity_over_relaxation_time_1e18_per_ohm_m_s": {"300 K": [0.075, 0.72, 5.6, null], "600 K": [0.065, 0.63, 5.3, null], "900 K": [0.058, 0.56, 5.0, 41]}, "conductivity_over_relaxation_time_by_axis_1e18_per_ohm_m_s": {"a": {"300 K": [0.082, 0.79, 6.2, null], "600 K": [0.071, 0.7, 5.8, null], "900 K": [0.063, 0.62, 5.5, 47]}, "c": {"300 K": [0.062, 0.59, 4.5, null], "600 K": [0.053, 0.51, 4.2, null], "900 K": [0.046, 0.45, 3.9, 29]}}, "undoped_seebeck_coefficient_microvolt_per_K": {"600 K": 40, "900 K": 97}, "undoped_seebeck_coefficient_with_scattering_by_density_of_states_microvolt_per_K": {"600 K": -675, "900 K": -433}, "undoped_seebeck_coefficient_by_axis_microvolt_per_K": {"a": {"600 K": -2, "900 K": 61}, "c": {"600 K": 140, "900 K": 183}}, "undoped_conductivity_over_relaxation_time_1e18_per_ohm_m_s": {"600 K": 0.00014, "900 K": 0.0091}, "undoped_conductivity_over_relaxation_time_by_axis_1e18_per_ohm_m_s": {"a": {"600 K": 0.00015, "900 K": 0.0096}, "c": {"600 K": 0.00013, "900 K": 0.0081}}, "undoped_carriers_of_each_sign_per_cm3": {"600 K": 1100000000000000.0, "900 K": 7.8e+16}, "fermi_level_above_the_conduction_band_bottom_eV": {"300 K": [-0.04, 0.03, 0.19, null], "600 K": [-0.14, -0.02, 0.17, null], "900 K": [-0.28, -0.09, 0.13, 0.5]}, "conductivity_mass_in_electron_masses": {"300 K": [0.38, 0.39, 0.5, null], "600 K": [0.43, 0.44, 0.53, null], "900 K": [0.49, 0.5, 0.57, 0.68]}, "seebeck_mass_in_electron_masses": {"300 K": [0.35, 0.35, 0.4, null], "600 K": [0.38, 0.38, 0.46, null], "900 K": [0.45, 0.46, 0.56, 1.3]}, "highest_power_factor_over_relaxation_time_1e10_W_per_m_K2_s": {"300 K": 6.8, "600 K": 23, "900 K": 46}, "doping_at_that_power_factor_per_cm3": {"300 K": 9e+20, "600 K": 9e+20, "900 K": 1e+21}, "seebeck_coefficient_at_that_power_factor_microvolt_per_K": {"300 K": -44, "600 K": -77, "900 K": -105}, "with_a_coefficient_of_at_least_100_microvolt_per_K": {"highest_power_factor_over_relaxation_time_1e10_W_per_m_K2_s": {"300 K": 2.3, "600 K": 7.3}, "doping_at_that_power_factor_per_cm3": {"300 K": 2e+19, "600 K": 1e+20}, "seebeck_coefficient_at_that_power_factor_microvolt_per_K": {"300 K": -135, "600 K": -100}}, "gap_of_these_bands_eV": 1.07}, "structure": {"cell": {"a": 5.152, "c": 10.293}, "sites": [["Be", "2a", 0, 0, 0], ["Be", "2c", 0, 0.5, 0.25], ["Ge", "2b", 0, 0, 0.5], ["Si", "2d", 0, 0.5, 0.75], ["P", "8g", 0.2306, 0.2437, 0.1274]], "relaxed_in": "r²SCAN", "starting_structure": "a calculated one from the Open Quantum Materials Database"}, "ground_state": {"method": "r²SCAN", "program": "dft", "energy_above_hull_meV_per_atom": 0, "magnetic_order": "none"}, "notes_on_the_results": {"notes": ["The undoped crystal's own electrons and holes change the coefficient by 10 μV/K or more up to 10¹⁸ per cm³ at 900 K, and the second set's often at heavier doping and lower temperature too. Those values hang on the gap, and on giving electrons and holes the same relaxation time. r²SCAN usually makes a gap too narrow. HSE06 gives these bands a gap of 1.55 eV.", "The bands have a gap of 1.07 eV, against a gap of 1.09 eV without spin–orbit coupling.", "Within 0.3 eV of their bottom, the conduction bands have minima at the zone-boundary point k = (0, 0, 1) (one valley). Here k is in the reciprocal axes of the conventional cell. Valleys with a barrier of under 15 meV between them count as one.", "The undoped values hang on the gap, and the coefficient above all on the assumption that electrons and holes have the same relaxation time. At 600 and 900 K the two sets disagree even in its sign, so the bands alone don't settle it. At 600 and 900 K they hold only for a perfect crystal, since a real one's defects can outnumber so few carriers. At 600 K the coefficient can be tens of μV/K off, since the sums count no state over 18 kT from the Fermi level. At 300 K the gap is too wide for the sums to give them.", "A null Seebeck coefficient at one doping is where the Fermi level would lie over 0.5 eV beyond the gap, which wasn't calculated.", "The highest power factor is sought among the dopings of 10¹⁷ to 10²¹ per cm³ that give the coefficient the carriers' own sign, and leave the Fermi level within 0.5 eV of the gap. At 600 and 900 K it is still rising at one of those limits. At 300 and 600 K its coefficient is under 100 μV/K in size, so the carriers' own conduction of heat would leave a poor thermoelectric.", "The remaining notes are on the crystal's structure and ground state.", "At its size, the gap in r²SCAN is typically 20 to 40% too narrow, by our tests, and can be under half the real one."], "on_the_method": {"known_error": "In our only tests with gaps over 1 eV in r²SCAN, on three oxides and TiCoSb, whose gaps reach 2.2 eV, it fell short of all 14 measured coefficients, typically by a third."}}, "run_times": {"this_property": ["r²SCAN+SOC single point with band energies, 4 runs (8 atoms, 75 k-points): from 8 s (bands at 39 k-points) to 23 s (bands at 186 k-points) on 16 vCPUs (AMD EPYC), summing to 65 s.", "BoltzTraP2, band interpolation and Boltzmann transport (8 atoms, 14 bands, 390 irreducible k-points): 21 s on 4 vCPUs (AMD EPYC).", "BoltzTraP2, band interpolation and search for valleys (8 atoms, 14 bands, 390 irreducible k-points): 20 s on 4 vCPUs (AMD EPYC).", "Together these used 20 vCPU-minutes."]}}